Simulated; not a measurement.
{"formula": "La3Cu2", "space_group": "P4/mbm", "property": "relaxed structure and formation energy", "method": {"name": "r²SCAN", "program": "dft", "known_error": "On alloys and other crystals with few anions or none in our tests, it missed measured formation enthalpies by 0.05 eV per atom and volumes by 1.5% on average. Its competing phases and elements may have used any of our builds. Put on one zero, their energies agreed within 0.13 meV per atom in nine of ten, but about one magnetic run in fifty ended in another state."}, "notes": ["DFT took every step of the relaxation. No distortion of lower symmetry was looked for, except any that an order of spins or orbitals brings, so the crystal may be unstable against one.", "The hull is built from a list of measured and predicted phases of these elements, in the same method. Most of those were relaxed by a learned potential and then loosely by DFT, which in a few left the potential's cell as it was.", "In our tests the cohesive energies of 22 transition metals missed by 0.4 eV per atom on average, and a compound carries its elements' errors in proportion.", "The states at the Fermi level are averaged over about 0.1 eV.", "A label such as La1 counts that element's sites, in the structure's order.", "The formation energy is relative to double hcp La and fcc Cu."], "caution": "Some of these results are doubtful; see the notes after them.", "structure": {"cell": {"a": 8.282, "c": 3.922}, "sites": [["La", "2a", 0, 0, 0], ["La", "4h", 0.163, 0.663, 0.5], ["Cu", "4g", 0.384, 0.884, 0]], "relaxed_in": "r²SCAN", "before_relaxation": {"source": "a guess, made by putting other elements into a known structure and scaling its cell", "space_group": "P4/mbm", "cell": {"a": 8.151, "c": 4.183}, "sites": [["La", "2a", 0, 0, 0], ["La", "4h", 0.181, 0.681, 0.5], ["Cu", "4g", 0.389, 0.889, 0]]}}, "values": {"formation_energy_eV_per_atom": -0.074, "energy_above_hull_meV_per_atom": 59, "cohesive_energy_eV_per_atom": 3.99, "band_gap_eV": 0.0, "states_at_fermi_level_per_eV_per_atom": 1.06, "unenhanced_sommerfeld_coefficient_mJ_per_K2_per_mol_of_atoms": 2.5, "density_g_per_cm3": 6.71, "volume_Å3_per_atom": 26.9, "magnetic_order": "none", "dimensions_of_bonding": 3, "is_polar": false, "nearest_neighbours_Å": {"Cu–Cu": 2.72, "La–Cu": 3.06}, "neighbours": {"La1": "4 Cu at 3.32 Å and 10 La (8 at 3.67 and 2 at 3.92 Å)", "La2": "6 Cu (4 at 3.06 and 2 at 3.25 Å) and 7 La (4 at 3.67, 1 at 3.82 and 2 at 3.92 Å)", "Cu": "1 Cu at 2.72 Å and 8 La (4 at 3.06, 2 at 3.25 and 2 at 3.32 Å)"}, "lowest_mixture_of_other_formulas": [{"formula": "La2Cu", "space_group": "Pnma", "share_of_atoms": 0.6, "formation_energy_eV_per_atom": -0.115, "structure_is_by_analogy": true}, {"formula": "LaCu", "space_group": "Pnma", "share_of_atoms": 0.4, "formation_energy_eV_per_atom": -0.162, "structure_is_from": "the Materials Project"}], "energy_above_that_mixture_meV_per_atom": 59, "lower_form_from_a_second_start": {"space_group": "P4/mbm", "cell": {"a": 7.456, "c": 4.809}, "sites": [["La", "2a", 0, 0, 0], ["La", "4h", 0.1529, 0.6529, 0.5], ["Cu", "4g", 0.3805, 0.8805, 0]]}}, "notes_on_the_results": {"notes": ["Started from a learned potential's guess instead, DFT relaxes the crystal into another form, with space group P4/mbm and 26.73 Å³ per atom, which is 16 meV per atom lower.", "Neighbours in that form: La1 has 4 Cu at 2.97 Å and 8 La at 3.71 Å [cuboctahedron]. La2 has 6 Cu (4 at 3.16 and 2 at 3.40 Å) and 9 La (1 at 3.22, 4 at 3.71 and 4 at 4.00 Å). Cu has 1 Cu at 2.52 Å and 8 La (2 at 2.97, 4 at 3.16 and 2 at 3.40 Å).", "The other values and the later notes are of the crystal, and not of that form.", "Another structure of this formula, one from Alexandria in space group I4/mmm, lies 17 meV per atom below the crystal. That structure has a formation energy of −0.091 eV per atom and 27.1 Å³ per atom, and is listed with 5 atoms in its primitive cell. On its own mesh of k-points, that structure's gap is zero in r²SCAN.", "No lower state came from starting with parallel or opposed spins."]}, "run_times": {"relaxation_and_ground_state": ["The learned potential PET-MAD, first guess at the structure, which DFT may not use (10 atoms): 20 s on 4 vCPUs (Intel Xeon).", "r²SCAN single point, 21 runs: from 12 s (10 atoms, 108 k-points, spin-polarised, light settings) to 5.5 min (20 atoms, 54 k-points, spin-polarised, light settings) on 4 vCPUs, summing to 26 min.", "r²SCAN single point, 11 runs (spin-polarised, light settings): from 8 s (10 atoms, 108 k-points) to 44 s (20 atoms, 64 k-points) on 16 vCPUs, summing to 3.7 min.", "r²SCAN relaxation, 4 runs (10 atoms): from 8 s (160 k-points, 4 steps) to 27 s (72 k-points, spin-polarised, 5 steps) on 16 vCPUs, summing to 75 s.", "r²SCAN relaxation (10 atoms, 72 k-points, 2 steps): 16 s on 4 vCPUs (Intel Xeon).", "r²SCAN single point with band energies (10 atoms, 160 k-points, bands at 109 k-points): 21 s on 16 vCPUs (Intel Xeon).", "Together these used 3.2 vCPU-hours."]}}